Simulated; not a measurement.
{"formula": "ZrMnZn11", "space_group": "C2/m", "property": "Bader charges", "method": {"name": "r²SCAN, with Bader's analysis of the density", "program": "our DFT code", "known_error": "In our tests on over 100 crystals, our DFT code's and VASP's mean charges of an element differed by 0.01 e in the median, and by about 0.3 e at most, in perchlorates, where our DFT code's match a calculation with all the electrons."}, "notes": ["Sites are numbered by element in the order of the structure's list, and are given only where an element's atoms differ by 0.05 e or more.", "A Bader charge is not an oxidation state: in a salt it's usually smaller, and in an alloy it also counts how the atoms share the space.", "Our own script averages the atoms' charges, and gives any maximum of the density on a bond between two like atoms of a non-metal or metalloid to those atoms.", "Electrons between the atoms, as in an electride, count as an atom's unless the density has a maximum there.", "The remaining notes are on the crystal's structure and ground state.", "r²SCAN can give a metal moments that are too large, or that the real one lacks, and can choose the wrong order."], "structure": {"cell": {"a": 5.15, "b": 12.174, "c": 6.587, "beta": 112.35}, "sites": [["Zr", "2a", 0, 0, 0], ["Mn", "2c", 0, 0, 0.5], ["Zn", "2d", 0, 0.5, 0.5], ["Zn", "4e", 0.25, 0.25, 0], ["Zn", "8j", 0.1067, 0.3932, 0.2127], ["Zn", "8j", 0.1674, 0.1744, 0.3506]], "relaxed_in": "r²SCAN", "starting_structure": "a calculated one from the Alexandria database"}, "values": {"mean_charges_e": {"Zr": 1.45, "Mn": 0.28, "Zn": -0.16}, "charges_of_unlike_sites_e": {"Zn1": -0.18, "Zn2": -0.15, "Zn3": -0.21, "Zn4": -0.11}, "mean_basin_volumes_Å3": {"Zr": 16.6, "Mn": 12.8, "Zn": 14.7}}, "ground_state": {"method": "r²SCAN", "program": "our DFT code", "energy_above_hull_meV_per_atom": 23, "magnetic_order": "antiferromagnetic"}, "run_times": {"this_property": ["Our DFT code, r²SCAN single point with Bader charges (26 atoms, 224 k-points, spin-polarised): 2.5 min on 16 vCPUs (AMD EPYC)."]}}